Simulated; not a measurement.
{"formula": "La4ZnIn2", "space_group": "R-3m", "property": "a calculation that gave no result", "of": {"calculation": "magnetocrystalline anisotropy", "settings": {"functional": "r2SCAN", "self-consistent": false}}, "method": {"name": "magnetocrystalline anisotropy, for the crystal as relaxed in r²SCAN", "program": "dft"}, "caution": "The crystal's structure or ground state is in some doubt; see the notes after the results.", "structure": {"cell": {"a": 5.478, "c": 26.758}, "sites": [["La", "6c", 0, 0, 0.1245], ["La", "6c", 0, 0, 0.3753], ["Zn", "3a", 0, 0, 0], ["In", "6c", 0, 0, 0.2498]], "relaxed_in": "r²SCAN", "starting_structure": "a calculated one from the Alexandria database"}, "ground_state": {"method": "r²SCAN", "program": "dft", "energy_above_hull_meV_per_atom": 97, "magnetic_order": "antiferromagnetic", "kind_of_order_is_decided_in_this_method": false}, "notes_on_the_results": {"notes": ["The anisotropy is not settled, since the spins' response to spin–orbit coupling could not be solved.", "The remaining notes are on the crystal's structure and ground state.", "The magnetic order is undecided, since the lowest states are too close to rank with confidence. DFT often gives a metal weak moments that the real one lacks, so this one's may not be real."]}, "run_times": {"this_calculation": ["r²SCAN single point with force-theorem magnetic anisotropy, stopped by an error (14 atoms, 100 k-points, spin-polarised): 47 s on 16 vCPUs (AMD EPYC)."]}}